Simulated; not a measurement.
{"formula": "K2CrNpTe4", "space_group": "P2/m", "property": "plasma frequency and Fermi velocity", "method": {"name": "r²SCAN+rVV10", "program": "The DFT code and BoltzTraP2 26.3.1", "known_error": "In our tests on 28 metals, its plasma frequencies missed the measured ones by 13% in the median and were mostly too high, most of all in the magnets Fe and FeSn, at 1.7 and 2.6 times the measured."}, "notes": ["BoltzTraP2 interpolated the bands from 585 irreducible k-points. The sums over the Fermi surface are at 300 K, without spin–orbit coupling. The plasma frequency is Drude's, unscreened. All electrons are taken to have one mean free path λ, which isn't calculated. Correlations that make electrons heavier are left out.", "In reality an actinide's 5f bands are much changed by spin–orbit coupling and by correlation, which are left out, so these figures are only a rough guide wherever those bands reach the Fermi level.", "These are the figures of the magnetic order that is given, and can change much with that order.", "The remaining notes are on the crystal's structure and ground state.", "A partly filled 5f shell has several states in r²SCAN, and a calculation can end in one that is up to 0.1 eV per atom above the lowest, with another gap and another ranking of the magnetic orders. In our tests, r²SCAN's volumes for metals with moments on uranium, plutonium or americium ran from 6% too small to 15% too large.", "The ground state's moments on neptunium are the spins alone, without the orbital moments that spin–orbit coupling brings. The real moments on neptunium, and their order, may be quite different, and in many such metals they vanish.", "DFT can miss strong correlation in the 5f bands of neptunium, so the real states at the Fermi level may be quite different.", "r²SCAN+rVV10 can give a metal moments that are too large, or that the real one lacks, and can choose the wrong order."], "caution": "Some of these results are doubtful; see the notes after them.", "structure": {"cell": {"a": 7.551, "b": 4.351, "c": 8.472, "beta": 107.5}, "sites": [["K", "1a", 0, 0, 0], ["K", "1e", 0.5, 0.5, 0], ["Cr", "1f", 0, 0.5, 0.5], ["Np", "1g", 0.5, 0, 0.5], ["Te", "2m", 0.2066, 0, 0.6938], ["Te", "2n", 0.2403, 0.5, 0.2926]], "relaxed_in": "r²SCAN+rVV10", "starting_structure": "a calculated one from the Alexandria database"}, "values": {"plasma_frequency_eV": 1.08, "rms_fermi_velocity_1e5_m_per_s": 2.68, "resistivity_times_mean_free_path_1e-16_ohm_m2": 120, "lowest_plasma_frequency_eV": 0.54, "highest_plasma_frequency_eV": 1.63, "resistivity_times_mean_free_path_along_best_axis_1e-16_ohm_m2": 58.5, "resistivity_times_mean_free_path_along_worst_axis_1e-16_ohm_m2": 331, "spin_polarisation_of_current_percent": 100}, "ground_state": {"method": "r²SCAN+rVV10", "program": "dft", "energy_above_hull_meV_per_atom": 69, "magnetic_order": "ferromagnetic", "kind_of_order_is_decided_in_this_method": false}, "notes_on_the_results": {"notes": ["The plasma frequency is 1.63 eV along b, 0.75 at 3° from the normal to the bc plane and 0.54 at 3° from c, with a root mean square of 1.08.", "The resistivity times λ is 58.5 × 10⁻¹⁶ Ω m² along b, 203 at 2° from the normal to the bc plane and 331 at 2° from c, with a harmonic mean of 120.", "The mean plasma frequency is 1.08 eV for the majority spin and 0.00 eV for the minority spin, which add in squares. In these sums the two spins have 0.21 and 0.00 states per eV and atom. With one relaxation time, the current's spin polarisation is 100%, in favour of the majority spin.", "In this method it has few carriers, whose number rests on a slight overlap of the bands, so these figures are only rough.", "The remaining notes are on the crystal's structure and ground state.", "The magnetic order is undecided, since the lowest states are too close to rank with confidence.", "Spin–orbit coupling takes the ground state's density of states at the Fermi level from 0.20 to 0.26 per eV per atom. The coupling's change in the states at the Fermi level is only rough, above all near a band's edge, since its tetrahedra aren't corrected for the bands' curvature."]}, "run_times": {"this_property": ["r²SCAN+rVV10 single point with band energies, 5 runs (8 atoms, 336 k-points, spin-polarised): from 5.7 min (bands at 80 k-points) to 12 min (bands at 320 k-points) on 16 vCPUs (Intel Xeon), summing to 38 min.", "BoltzTraP2, band interpolation and Boltzmann transport, 3 runs (8 atoms, 4 bands): from 2 s (585 irreducible k-points) to 3 s (215 irreducible k-points) on 4 vCPUs (AMD EPYC), summing to 8 s.", "Together these used 10 vCPU-hours."]}}